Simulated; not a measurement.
{"formula": "Sb2S3", "space_group": "Pnma", "property": "the elastic constants, and the bulk, shear and Young's moduli", "method": {"name": "small strains, starting from the crystal as relaxed in PBEsol", "program": "our DFT code", "run_in": "PBEsol", "as_run": ["Our DFT code strained the relaxed crystal, in PBEsol."], "by_quantity": ["bulk modulus: PBEsol, Hill's mean"], "in_general": "The cell is strained slightly along each independent direction, its atoms are relaxed, and the elastic constants are read from the stresses, in the ground state's own method and magnetic order. The moduli are Hill's means for a dense polycrystal at 0 K. They say how a perfect crystal gives at first, and nothing of when it yields or breaks. Our DFT code, VASP or ABINIT gives the forces and stresses, and our own scripts fit the constants to them. Outside our DFT code they also relax the atoms, and they correct VASP's stress for its cutoff.", "caveats": ["The moduli of chains, molecules or separate atoms can depend strongly on how dispersion forces are treated. In our tests on seven such crystals, rVV10 multiplied r²SCAN's bulk modulus by 1.0 to 2.1, most in a noble gas and least in those with hydrogen bonds."]}, "notes": ["Our DFT code strained the relaxed crystal, in PBEsol.", "The moduli of chains, molecules or separate atoms can depend strongly on how dispersion forces are treated. In our tests on seven such crystals, rVV10 multiplied r²SCAN's bulk modulus by 1.0 to 2.1, most in a noble gas and least in those with hydrogen bonds."], "values": {"bulk_modulus_in_GPa": 30, "shear_modulus_in_GPa": 18, "Young's_modulus_in_GPa": 44}, "structure": {"cell": {"a": 11.289, "b": 3.83, "c": 10.924}, "sites": [["Sb", "4c", 0.0247, 0.25, 0.1739], ["Sb", "4c", 0.3474, 0.25, 0.9675], ["S", "4c", 0.0484, 0.25, 0.6266], ["S", "4c", 0.2096, 0.25, 0.3086], ["S", "4c", 0.3744, 0.25, 0.5577]], "relaxed_in": "PBEsol", "starting_structure": "a measured one from the Crystallography Open Database"}, "notes_on_the_results": {"notes": ["Elastic constants in GPa (atoms relaxed under strains of about 1%, x along a and y in the plane of a and b): C₁₁ = 32.1, C₁₂ = 17.1, C₁₃ = 13.8, C₂₂ = 96.6, C₂₃ = 28.5, C₃₃ = 58.2, C₄₄ = 31.8, C₅₅ = 16.6, C₆₆ = 8.6.", "A polycrystal, by Hill's mean: bulk modulus 30.1 GPa, shear modulus 17.7 GPa, Young's modulus 44.4 GPa, Poisson's ratio 0.25."]}, "run_times": {"this_calculation": ["Our DFT code, PBEsol relaxation in a fixed cell for the elastic constants, 7 runs (20 atoms, 40 k-points): from 10 s (3 steps) to 96 s (7 steps) on 16 vCPUs (Intel Xeon), summing to 5.2 min."]}}